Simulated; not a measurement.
{"formula": "Hf6PtBi", "space_group": "Pm-3", "property": "Bader charges", "method": {"name": "r²SCAN, with Bader's analysis of the density", "program": "our DFT code", "known_error": "In our tests on over 100 crystals, our DFT code's and VASP's mean charges of an element differed by 0.01 e in the median, and by about 0.3 e at most, in perchlorates, where our DFT code's match a calculation with all the electrons."}, "notes": ["A Bader charge is not an oxidation state: in a salt it's usually smaller, and in an alloy it also counts how the atoms share the space.", "Our own script averages the atoms' charges, and gives any maximum of the density on a bond between two like atoms of a non-metal or metalloid to those atoms.", "Electrons between the atoms, as in an electride, count as an atom's unless the density has a maximum there.", "The values leave out spin–orbit coupling."], "values": {"mean_charges_e": {"Hf": 0.68, "Pt": -2.59, "Bi": -1.48}, "mean_basin_volumes_Å3": {"Hf": 18.1, "Pt": 29.5, "Bi": 28.7}}, "structure": {"cell": {"a": 5.502}, "sites": [["Hf", "6f", 0.2419, 0, 0.5], ["Pt", "1a", 0, 0, 0], ["Bi", "1b", 0.5, 0.5, 0.5]], "relaxed_in": "r²SCAN", "starting_structure": "a calculated one from the Alexandria database"}, "ground_state": {"method": "r²SCAN", "program": "our DFT code", "energy_above_hull_meV_per_atom": 91, "magnetic_order": "none"}, "run_times": {"this_property": ["Our DFT code, r²SCAN single point with Bader charges (8 atoms, 9×9×9 k-mesh): 41 s on 4 vCPUs (Intel Xeon)."]}}